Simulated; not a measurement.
{"formula": "Ca3Te2Se", "space_group": "P-3m1", "property": "spin–orbit splittings at the band edges", "method": {"name": "r²SCAN with spin–orbit coupling", "program": "dft", "known_error": "In our tests on 11 semiconductors with no atom heavier than tellurium, r²SCAN's split-off energies were typically 5% under the measured ones (in Carrier and Wei, arXiv:cond-mat/0403409), while its gaps are usually too narrow, and its spin splittings have had only one test against measurement (Sakano et al., arXiv:1205.3005)."}, "notes": ["The bands, and so the gap, were made self-consistent with spin–orbit coupling, with no atom moved.", "The crystal has an inversion, which with time reversal keeps every level twofold, so no band's spins are split.", "The remaining notes are on the crystal's structure and ground state.", "The gap in r²SCAN+rVV10 is typically 20 to 30% too narrow, by our tests.", "With spin–orbit coupling a gap in r²SCAN+rVV10 is usually too narrow, so it needn't be nearer the real one than the gap without."], "structure": {"cell": {"a": 4.382, "c": 10.756}, "sites": [["Ca", "1a", 0, 0, 0], ["Ca", "2d", "1/3", "2/3", 0.3474], ["Te", "2d", "1/3", "2/3", 0.8266], ["Se", "1b", 0, 0, 0.5]], "relaxed_in": "r²SCAN+rVV10", "starting_structure": "a calculated one from the Open Quantum Materials Database"}, "values": {"r²SCAN_gap_without_the_coupling_eV": 1.89, "r²SCAN_gap_with_the_coupling_eV": 1.63, "valence_top_at": "Γ", "conduction_bottom_at": "M", "valence_spin_splitting_meV": 0, "valence_spin_splitting_coefficient_α_eV_Å": 0, "conduction_spin_splitting_meV": 0, "conduction_spin_splitting_coefficient_α_eV_Å": 0}, "ground_state": {"method": "r²SCAN+rVV10", "program": "dft", "energy_above_hull_meV_per_atom": 18, "magnetic_order": "none"}, "notes_on_the_results": {"notes": ["Without the coupling, the valence edge at Γ has three levels within 224 meV. With it, the second pair of levels there lies 167 meV lower than the first, and the third 818 meV lower. The closest fit to one threefold level has a split-off energy of 710 meV. That doesn't count as a value, since without the coupling another level lies 701 meV lower, and the coupling here may be strong enough to mingle the two.", "Without the coupling, the conduction edge isn't a threefold level that lies clear of the other bands, so it gets no split-off energy."]}, "run_times": {"this_property": ["r²SCAN single point, 2 runs (6 atoms): 6 s (81 k-points) and 7 s (243 k-points) on 4 vCPUs (AMD EPYC).", "r²SCAN single point with band energies, 2 runs (6 atoms, 81 k-points): 4 s (bands at 11 k-points) and 8 s (bands at 58 k-points) on 4 vCPUs (AMD EPYC).", "r²SCAN+SOC single point with band energies (6 atoms, 81 k-points, with a search for the band edges over many further k-points): 7 s on 16 vCPUs (AMD EPYC).", "Together these used 3.5 vCPU-minutes."]}}